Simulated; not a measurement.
{"formula": "LiMgScBr6", "space_group": "P-31c", "property": "Bader charges", "method": {"name": "r²SCAN+rVV10, with Bader's analysis of the density", "program": "our DFT code", "known_error": "In our tests on over 100 crystals, our DFT code's and VASP's mean charges of an element differed by 0.01 e in the median, and by about 0.3 e at most, in perchlorates, where our DFT code's match a calculation with all the electrons."}, "notes": ["A Bader charge is not an oxidation state: in a salt it's usually smaller, and in an alloy it also counts how the atoms share the space.", "Our own script averages the atoms' charges, and gives any maximum of the density on a bond between two like atoms of a non-metal or metalloid to those atoms.", "The remaining notes are on the crystal's structure and ground state.", "The gap of a halide in r²SCAN+rVV10 is typically 25 to 35% too narrow, by our tests."], "structure": {"cell": {"a": 6.656, "c": 12.3}, "sites": [["Li", "2b", 0, 0, 0], ["Mg", "2c", "1/3", "2/3", 0.25], ["Sc", "2d", "2/3", "1/3", 0.25], ["Br", "12i", 0.0017, 0.3459, 0.6272]], "relaxed_in": "r²SCAN+rVV10", "starting_structure": "a calculated one from the Alexandria database"}, "values": {"mean_charges_e": {"Li": 0.92, "Mg": 1.72, "Sc": 1.93, "Br": -0.76}, "mean_basin_volumes_Å3": {"Li": 4.1, "Mg": 5.8, "Sc": 10.3, "Br": 36.0}}, "ground_state": {"method": "r²SCAN+rVV10", "program": "our DFT code", "energy_above_hull_meV_per_atom": 23, "magnetic_order": "none"}, "run_times": {"this_property": ["Our DFT code, r²SCAN+rVV10 single point with Bader charges (18 atoms, 108 k-points): 10 s on 16 vCPUs (Intel Xeon)."]}}